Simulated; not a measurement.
{"material": "monolayer ZrS₂ on Ir(111)", "family": "contacts to monolayer semiconductors", "design": {"channel": "ZrS2", "contact": "Ir", "face": null}, "system": "monolayer ZrS₂ on Ir(111)", "channel": "ZrS₂", "contact": "Ir", "contact_structure": "fcc", "contact_face": "(111)", "method": "One unstrained sheet on a slab of the contact, relaxed in r²SCAN+rVV10 by our DFT code, with 0.1 eV of Gaussian smearing, from a structure that the learned potential PET-MAD had chosen and relaxed. The free sheet's HSE06 band edges, with spin–orbit shifts from r²SCAN in VASP, are placed by the electrostatic potential at the sheet's innermost atoms. The values are the cells' weighted mean.", "check_against_measurements": {"summary": "Against published spectra of 18 monolayers on clean conductors (such as those of Bruix et al.), hole barriers were 0.20 eV off (root mean square, and 0.64 at worst), and the change from one channel to another 0.13 eV off, while three monolayer transistors' electron barriers (Xing et al. and Liu et al.) were 0.16 to 0.63 eV under the calculated ones. The change from one contact to another is much less sure: in those spectra it was 0.23 eV off, no better than predicting no change (0.20), and in devices, mostly of thicker flakes that were calculated as one sheet, it was 0.34 eV off against 0.42, a gain that rests on one laboratory's series, with only 5 of 14 large calculated changes measured at half their size or more. One more measured contact gave no result, as its relaxation didn't settle. A later comparison, with one spectrum each of MoSSe, WSSe, PtTe₂, phosphorene, arsenene and PbI₂ (such as that of Sakano et al.), was worse: their hole barriers were 0.38 eV off (0.73 for phosphorene), and a change of channel 0.41 eV, against 0.73 for predicting none. Beyond those, only the dichalcogenides of Mo and W, PtSe₂, InSe and GaSe were compared. The other properties, the metallic compounds and most of the other contacts weren't.", "properties": {"electron barrier": {"bar": "missed, with an error of 0.23 eV in a change of contact in spectra, against 0.20 for predicting no change, though it met the bar in devices and, over all the spectra, for a change of channel", "least_change_taken_as_resolved": "0.45 eV"}, "hole barrier": {"bar": "missed, with an error of 0.23 eV in a change of contact in spectra, against 0.20 for predicting no change, though it met the bar in devices and, over all the spectra, for a change of channel", "least_change_taken_as_resolved": "0.45 eV"}}, "failed": {"a barrier's change between two contacts, against spectra": "an error in a change of 0.23 eV, against a bar of 0.40 and 0.20 for predicting no change, though it beat that against devices"}}, "limits": "This is an ideal, clean and static contact to an undoped sheet, unlike a metal that is evaporated straight onto one. The free sheet's edges are moved rigidly, which leaves out the contact's screening of the gap and the mixing of their states. Barriers read from transistors can be far lower. Only pure Fe, Co and Ni have spin, and no charge density wave is looked for, though a contact's free top layer can relax into one. The sheet can shift one thin slab's work function by up to about 0.3 eV.", "caution": "Some of these results are doubtful; see the notes after them.", "definitions": "The electron barrier is the sheet's conduction edge less the Fermi level, and the hole barrier the Fermi level less its valence edge. The spacing is between the two facing planes of atoms. The work of separation parts the two without letting either relax.", "free_sheet": {"structure": "1T", "lattice_A": [3.678, 3.678], "ionisation_energy_eV": 7.059, "electron_affinity_eV": 5.073}, "values": {"electron_barrier_eV": 0.756, "hole_barrier_eV": 1.23, "work_function_of_slab_underside_eV": 5.628, "vacuum_level_change_on_adding_sheet_eV": -0.454, "rigid_work_of_separation_J_per_m2": 2.029, "spacing_between_outer_planes_A": 2.22}, "cells": [{"contact_thickness": "4 planes", "contact_strains": [-0.0043, -0.0043], "area_A2": 82.01, "weight": 0.5, "values": {"electron_barrier_eV": 0.719, "hole_barrier_eV": 1.267, "work_function_of_slab_underside_eV": 5.606, "vacuum_level_change_on_adding_sheet_eV": -0.487, "rigid_work_of_separation_J_per_m2": 2.031, "spacing_between_outer_planes_A": 2.183}, "largest_force_eV_per_A": 0.028, "structure_from_learned_potential": {"cell_A": [[-1.839, 9.556, 0.0], [-7.356, -6.371, 0.0], [0.0, 0.0, 25.92]], "symbols": ["Zr", "S", "S", "Zr", "S", "S", "Zr", "S", "S", "Zr", "S", "S", "Zr", "S", "S", "Zr", "S", "S", "Zr", "S", "S", "Ir", "Ir", "Ir", "Ir", "Ir", "Ir", "Ir", "Ir", "Ir", "Ir", "Ir", "Ir", "Ir", "Ir", "Ir", "Ir", "Ir", "Ir", "Ir", "Ir", "Ir", "Ir", "Ir", "Ir", "Ir", "Ir", "Ir", "Ir", "Ir", "Ir", "Ir", "Ir", "Ir", "Ir", "Ir", "Ir", "Ir", "Ir", "Ir", "Ir", "Ir", "Ir", "Ir", "Ir", "Ir", "Ir", "Ir", "Ir", "Ir", "Ir", "Ir", "Ir"], "positions_A": [[-8.088, 2.82, 17.665], [-7.888, 5.173, 18.441], [-6.403, 3.542, 15.825], [-9.877, 5.957, 17.163], [-9.891, 8.017, 18.917], [-8.307, 7.439, 15.827], [-6.222, 6.041, 16.309], [-6.144, 7.923, 18.44], [-3.976, 7.157, 15.828], [-8.078, 9.275, 17.662], [-7.928, 11.443, 18.913], [-6.436, 10.24, 15.855], [-2.498, 6.04, 17.66], [-2.685, 8.234, 18.92], [-0.708, 7.105, 16.098], [-4.469, 9.257, 17.168], [-4.39, 11.363, 18.606], [-2.402, 10.131, 15.861], [-6.156, 12.477, 17.135], [-6.476, 14.588, 18.424], [-4.311, 13.684, 15.853], [-0.024, 0.028, 13.627], [-1.118, 2.456, 13.532], [-2.692, 0.235, 13.532], [-4.246, -1.985, 13.569], [-5.775, -4.152, 13.57], [-2.274, 4.872, 13.624], [-3.83, 2.708, 13.537], [-5.342, 0.498, 13.624], [-6.917, -1.72, 13.612], [-3.408, 7.344, 13.612], [-4.974, 5.162, 13.57], [-6.51, 2.957, 13.608], [-8.064, 0.738, 13.707], [-7.922, 2.287, 11.371], [-7.215, -4.819, 11.371], [-1.415, -0.653, 11.371], [-4.81, 6.697, 11.371], [-6.366, 4.492, 11.371], [-0.99, 4.002, 11.371], [-2.546, 1.797, 11.371], [-4.102, -0.408, 11.371], [-5.659, -2.614, 11.371], [-2.122, 6.452, 11.371], [-3.678, 4.247, 11.371], [-5.234, 2.042, 11.371], [-6.79, -0.163, 11.371], [-6.649, 1.388, 9.181], [-7.781, 3.839, 9.181], [-1.98, 8.004, 9.181], [-3.537, 5.799, 9.181], [-5.093, 3.594, 9.181], [-7.073, -3.267, 9.181], [-1.273, 0.898, 9.181], [-2.829, -1.307, 9.181], [-4.386, -3.512, 9.181], [-8.205, -0.817, 9.181], [-2.405, 3.349, 9.181], [-3.961, 1.144, 9.181], [-5.517, -1.062, 9.181], [-5.376, 0.49, 7.0], [-6.507, 2.94, 7.0], [-8.064, 0.735, 7.0], [-2.264, 4.9, 7.0], [-3.82, 2.695, 7.0], [-5.8, -4.166, 7.0], [-7.356, -6.371, 7.0], [-3.395, 7.351, 7.0], [-4.951, 5.146, 7.0], [-6.932, -1.715, 7.0], [-1.132, 2.45, 7.0], [-2.688, 0.245, 7.0], [-4.244, -1.96, 7.0]]}, "structure_after_dft": {"cell_A": [[-1.839, 9.556, 0.0], [-7.356, -6.371, 0.0], [0.0, 0.0, 25.92]], "symbols": ["Zr", "S", "S", "Zr", "S", "S", "Zr", "S", "S", "Zr", "S", "S", "Zr", "S", "S", "Zr", "S", "S", "Zr", "S", "S", "Ir", "Ir", "Ir", "Ir", "Ir", "Ir", "Ir", "Ir", "Ir", "Ir", "Ir", "Ir", "Ir", "Ir", "Ir", "Ir", "Ir", "Ir", "Ir", "Ir", "Ir", "Ir", "Ir", "Ir", "Ir", "Ir", "Ir", "Ir", "Ir", "Ir", "Ir", "Ir", "Ir", "Ir", "Ir", "Ir", "Ir", "Ir", "Ir", "Ir", "Ir", "Ir", "Ir", "Ir", "Ir", "Ir", "Ir", "Ir", "Ir", "Ir", "Ir", "Ir"], "positions_A": [[-8.386, 3.032, 17.547], [-8.187, 5.361, 18.378], [-7.112, 4.006, 15.564], [-10.207, 6.254, 17.299], [-10.225, 8.279, 18.947], [-8.561, 7.621, 15.89], [-6.37, 6.357, 16.276], [-6.408, 8.143, 18.454], [-4.146, 7.491, 15.791], [-8.372, 9.484, 17.697], [-8.264, 11.752, 18.692], [-6.781, 10.314, 15.854], [-2.856, 6.284, 17.637], [-2.967, 8.532, 18.859], [-0.924, 7.316, 16.064], [-4.747, 9.538, 17.243], [-4.958, 11.772, 18.302], [-2.967, 10.55, 15.615], [-6.549, 12.842, 16.234], [-6.777, 14.674, 18.113], [-4.381, 14.09, 15.836], [-0.024, -0.014, 13.571], [-1.14, 2.457, 13.617], [-2.714, 0.257, 13.571], [-4.263, -1.98, 13.594], [-5.783, -4.164, 13.678], [-2.272, 4.892, 13.602], [-3.82, 2.708, 13.592], [-5.359, 0.489, 13.604], [-6.931, -1.723, 13.614], [-3.428, 7.36, 13.608], [-4.949, 5.142, 13.672], [-6.489, 2.919, 13.651], [-8.094, 0.748, 13.682], [-7.922, 2.287, 11.412], [-7.215, -4.819, 11.412], [-1.415, -0.653, 11.412], [-4.81, 6.697, 11.412], [-6.366, 4.492, 11.412], [-0.99, 4.002, 11.412], [-2.546, 1.797, 11.412], [-4.102, -0.408, 11.412], [-5.659, -2.614, 11.412], [-2.122, 6.452, 11.412], [-3.678, 4.247, 11.412], [-5.234, 2.042, 11.412], [-6.79, -0.163, 11.412], [-6.649, 1.388, 9.216], [-7.781, 3.839, 9.216], [-1.98, 8.004, 9.216], [-3.537, 5.799, 9.216], [-5.093, 3.594, 9.216], [-7.073, -3.267, 9.216], [-1.273, 0.898, 9.216], [-2.829, -1.307, 9.216], [-4.386, -3.512, 9.216], [-8.205, -0.817, 9.216], [-2.405, 3.349, 9.216], [-3.961, 1.144, 9.216], [-5.517, -1.062, 9.216], [-5.376, 0.49, 7.043], [-6.507, 2.94, 7.043], [-8.064, 0.735, 7.043], [-2.264, 4.9, 7.043], [-3.82, 2.695, 7.043], [-5.8, -4.166, 7.043], [-7.356, -6.371, 7.043], [-3.395, 7.351, 7.043], [-4.951, 5.146, 7.043], [-6.932, -1.715, 7.043], [-1.132, 2.45, 7.043], [-2.688, 0.245, 7.043], [-4.244, -1.96, 7.043]]}}, {"contact_thickness": "5 planes", "contact_strains": [-0.0043, -0.0043], "area_A2": 82.01, "weight": 0.5, "values": {"electron_barrier_eV": 0.792, "hole_barrier_eV": 1.194, "work_function_of_slab_underside_eV": 5.651, "vacuum_level_change_on_adding_sheet_eV": -0.421, "rigid_work_of_separation_J_per_m2": 2.028, "spacing_between_outer_planes_A": 2.258}, "largest_force_eV_per_A": 0.04, "structure_from_learned_potential": {"cell_A": [[-1.839, 9.556, 0.0], [-7.356, -6.371, 0.0], [0.0, 0.0, 28.152]], "symbols": ["Zr", "S", "S", "Zr", "S", "S", "Zr", "S", "S", "Zr", "S", "S", "Zr", "S", "S", "Zr", "S", "S", "Zr", "S", "S", "Ir", "Ir", "Ir", "Ir", "Ir", "Ir", "Ir", "Ir", "Ir", "Ir", "Ir", "Ir", "Ir", "Ir", "Ir", "Ir", "Ir", "Ir", "Ir", "Ir", "Ir", "Ir", "Ir", "Ir", "Ir", "Ir", "Ir", "Ir", "Ir", "Ir", "Ir", "Ir", "Ir", "Ir", "Ir", "Ir", "Ir", "Ir", "Ir", "Ir", "Ir", "Ir", "Ir", "Ir", "Ir", "Ir", "Ir", "Ir", "Ir", "Ir", "Ir", "Ir", "Ir", "Ir", "Ir", "Ir", "Ir", "Ir", "Ir", "Ir", "Ir", "Ir", "Ir", "Ir", "Ir"], "positions_A": [[-13.885, -1.349, 19.907], [-13.69, 1.009, 20.671], [-12.211, -0.625, 18.059], [-15.676, 1.784, 19.382], [-15.696, 3.845, 21.15], [-14.106, 3.276, 18.061], [-12.022, 1.875, 18.544], [-11.942, 3.758, 20.668], [-9.772, 2.987, 18.061], [-13.884, 5.105, 19.903], [-13.721, 7.277, 21.142], [-12.25, 6.07, 18.086], [-8.298, 1.879, 19.899], [-8.49, 4.072, 21.152], [-6.508, 2.94, 18.334], [-10.276, 5.093, 19.384], [-10.193, 7.198, 20.823], [-8.196, 5.956, 18.092], [-11.948, 8.316, 19.342], [-12.276, 10.417, 20.649], [-10.102, 9.53, 18.082], [-0.013, -0.008, 15.847], [-1.136, 2.438, 15.769], [-2.69, 0.218, 15.803], [-4.218, -1.947, 15.804], [-5.825, -4.139, 15.862], [-2.274, 4.913, 15.776], [-3.786, 2.703, 15.859], [-5.359, 0.484, 15.847], [-6.917, -1.71, 15.769], [-3.418, 7.367, 15.805], [-4.954, 5.162, 15.844], [-6.507, 2.942, 15.951], [-8.073, 0.705, 15.858], [-7.922, 2.287, 13.62], [-7.215, -4.819, 13.62], [-1.415, -0.653, 13.62], [-4.81, 6.697, 13.62], [-6.366, 4.492, 13.62], [-0.99, 4.002, 13.62], [-2.546, 1.797, 13.62], [-4.102, -0.408, 13.62], [-5.659, -2.614, 13.62], [-2.122, 6.452, 13.62], [-3.678, 4.247, 13.62], [-5.234, 2.042, 13.62], [-6.79, -0.163, 13.62], [-6.649, 1.388, 11.393], [-7.781, 3.839, 11.393], [-1.98, 8.004, 11.393], [-3.537, 5.799, 11.393], [-5.093, 3.594, 11.393], [-7.073, -3.267, 11.393], [-1.273, 0.898, 11.393], [-2.829, -1.307, 11.393], [-4.386, -3.512, 11.393], [-8.205, -0.817, 11.393], [-2.405, 3.349, 11.393], [-3.961, 1.144, 11.393], [-5.517, -1.062, 11.393], [-5.376, 0.49, 9.173], [-6.507, 2.94, 9.173], [-8.064, 0.735, 9.173], [-2.264, 4.9, 9.173], [-3.82, 2.695, 9.173], [-5.8, -4.166, 9.173], [-7.356, -6.371, 9.173], [-3.395, 7.351, 9.173], [-4.951, 5.146, 9.173], [-6.932, -1.715, 9.173], [-1.132, 2.45, 9.173], [-2.688, 0.245, 9.173], [-4.244, -1.96, 9.173], [-4.102, -0.408, 7.0], [-5.234, 2.042, 7.0], [-6.79, -0.163, 7.0], [-0.99, 4.002, 7.0], [-2.546, 1.797, 7.0], [-6.366, 4.492, 7.0], [-7.922, 2.287, 7.0], [-2.122, 6.452, 7.0], [-3.678, 4.247, 7.0], [-5.659, -2.614, 7.0], [-7.215, -4.819, 7.0], [-1.415, -0.653, 7.0], [-4.81, 6.697, 7.0]]}, "structure_after_dft": {"cell_A": [[-1.839, 9.556, 0.0], [-7.356, -6.371, 0.0], [0.0, 0.0, 28.152]], "symbols": ["Zr", "S", "S", "Zr", "S", "S", "Zr", "S", "S", "Zr", "S", "S", "Zr", "S", "S", "Zr", "S", "S", "Zr", "S", "S", "Ir", "Ir", "Ir", "Ir", "Ir", "Ir", "Ir", "Ir", "Ir", "Ir", "Ir", "Ir", "Ir", "Ir", "Ir", "Ir", "Ir", "Ir", "Ir", "Ir", "Ir", "Ir", "Ir", "Ir", "Ir", "Ir", "Ir", "Ir", "Ir", "Ir", "Ir", "Ir", "Ir", "Ir", "Ir", "Ir", "Ir", "Ir", "Ir", "Ir", "Ir", "Ir", "Ir", "Ir", "Ir", "Ir", "Ir", "Ir", "Ir", "Ir", "Ir", "Ir", "Ir", "Ir", "Ir", "Ir", "Ir", "Ir", "Ir", "Ir", "Ir", "Ir", "Ir", "Ir", "Ir"], "positions_A": [[-13.932, -1.284, 19.896], [-13.737, 1.054, 20.69], [-12.471, -0.531, 17.987], [-15.71, 1.906, 19.509], [-15.776, 3.956, 21.16], [-14.166, 3.305, 18.061], [-12.019, 1.96, 18.409], [-12.005, 3.797, 20.677], [-9.778, 3.155, 18.041], [-13.936, 5.151, 19.903], [-13.799, 7.343, 21.022], [-12.316, 5.976, 18.053], [-8.418, 1.954, 19.875], [-8.554, 4.152, 21.153], [-6.55, 3.014, 18.32], [-10.308, 5.16, 19.51], [-10.438, 7.408, 20.593], [-8.345, 6.129, 18.049], [-11.996, 8.432, 18.714], [-12.349, 10.365, 20.383], [-9.969, 9.743, 18.058], [-0.014, 0.007, 15.826], [-1.141, 2.446, 15.767], [-2.692, 0.218, 15.803], [-4.218, -1.942, 15.805], [-5.822, -4.144, 15.829], [-2.268, 4.914, 15.836], [-3.789, 2.694, 15.823], [-5.364, 0.481, 15.828], [-6.928, -1.712, 15.784], [-3.395, 7.36, 15.85], [-4.963, 5.151, 15.82], [-6.515, 2.949, 15.916], [-8.061, 0.715, 15.822], [-7.922, 2.287, 13.627], [-7.215, -4.819, 13.627], [-1.415, -0.653, 13.627], [-4.81, 6.697, 13.627], [-6.366, 4.492, 13.627], [-0.99, 4.002, 13.627], [-2.546, 1.797, 13.627], [-4.102, -0.408, 13.627], [-5.659, -2.614, 13.627], [-2.122, 6.452, 13.627], [-3.678, 4.247, 13.627], [-5.234, 2.042, 13.627], [-6.79, -0.163, 13.627], [-6.649, 1.388, 11.411], [-7.781, 3.839, 11.411], [-1.98, 8.004, 11.411], [-3.537, 5.799, 11.411], [-5.093, 3.594, 11.411], [-7.073, -3.267, 11.411], [-1.273, 0.898, 11.411], [-2.829, -1.307, 11.411], [-4.386, -3.512, 11.411], [-8.205, -0.817, 11.411], [-2.405, 3.349, 11.411], [-3.961, 1.144, 11.411], [-5.517, -1.062, 11.411], [-5.376, 0.49, 9.201], [-6.507, 2.94, 9.201], [-8.064, 0.735, 9.201], [-2.264, 4.9, 9.201], [-3.82, 2.695, 9.201], [-5.8, -4.166, 9.201], [-7.356, -6.371, 9.201], [-3.395, 7.351, 9.201], [-4.951, 5.146, 9.201], [-6.932, -1.715, 9.201], [-1.132, 2.45, 9.201], [-2.688, 0.245, 9.201], [-4.244, -1.96, 9.201], [-4.102, -0.408, 7.03], [-5.234, 2.042, 7.03], [-6.79, -0.163, 7.03], [-0.99, 4.002, 7.03], [-2.546, 1.797, 7.03], [-6.366, 4.492, 7.03], [-7.922, 2.287, 7.03], [-2.122, 6.452, 7.03], [-3.678, 4.247, 7.03], [-5.659, -2.614, 7.03], [-7.215, -4.819, 7.03], [-1.415, -0.653, 7.03], [-4.81, 6.697, 7.03]]}}], "notes_on_the_results": {"notes": ["in the first cell, the atoms of the sheet's lowest plane lie from 1.94 to 2.44 Å over the contact's top plane, and the barriers are means over places that differ by up to 0.33 eV", "a bond in the sheet has changed by over 10%, so the barriers only say where the free sheet's edges would lie"]}, "run_times": ["starting structure from the learned potential PET-MAD, 2 runs (73 to 86 atoms): 62 to 86 s each on 16 vCPUs (AMD EPYC).", "r²SCAN+rVV10 relaxation in our DFT code, 3 runs (73 to 86 atoms): 527 to 1,326 s each on 16 vCPUs (AMD EPYC).", "r²SCAN+rVV10 single point in our DFT code, 2 runs (73 to 86 atoms): 175 to 197 s each on 60 vCPUs (AMD EPYC, Intel Xeon).", "r²SCAN+rVV10 single points on the whole and its two parts in our DFT code, 2 runs (73 to 86 atoms): 205 to 460 s each on 16 vCPUs (AMD EPYC, Intel Xeon)."]}